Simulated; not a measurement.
{"formula": "ZrNi5Al4", "space_group": "P4/mmm", "property": "magnetic ground state among collinear orders", "method": {"name": "r²SCAN", "program": "dft", "known_error": "On metals with no moment on V to Ni or in an f shell in our tests, it told rightly whether a magnet has a net moment or is an antiferromagnet in 4 of 7, gave moments to 7 of 18 that have no magnetic order, and made weak magnets' moments several times too large. Its competing phases and elements may have used any of our builds. Put on one zero, their energies agreed within 0.13 meV per atom in nine of ten, but about one magnetic run in fifty ended in another state."}, "notes": ["The moments are spins alone, and a site's is that within a sphere whose radius is about 0.4 of its atom's shortest bond.", "A label such as Ni2 counts that element's sites, in the structure's order.", "The polarisation is averaged over about 0.1 eV."], "caution": "Some of these results are doubtful; see the notes after them.", "values": {"magnetic_order": "ferromagnetic", "kind_of_order_is_decided_in_this_method": false, "net_moment_μB_per_formula_unit": 0.37, "magnetisation_T": 0.034, "site_moments_μB": {"Zr": 0.19, "Ni2": 0.05}, "spin_polarisation_at_fermi_level_percent": 2, "list_of_orders": [{"order": "parallel spins", "energy_meV_per_magnetic_atom": 0}, {"order": "spins opposed in all of the Zr–Zr pairs at 15.06 Å", "energy_meV_per_magnetic_atom": 0.1}, {"order": "no moments", "energy_meV_per_magnetic_atom": 2.5}]}, "structure": {"cell": {"a": 2.889, "c": 15.056}, "sites": [["Zr", "1a", 0, 0, 0], ["Ni", "1d", 0.5, 0.5, 0.5], ["Ni", "2h", 0.5, 0.5, 0.1274], ["Ni", "2h", 0.5, 0.5, 0.3133], ["Al", "2g", 0, 0, 0.2173], ["Al", "2g", 0, 0, 0.4063]], "relaxed_in": "r²SCAN", "starting_structure": "a calculated one from the Alexandria database"}, "ground_state": {"method": "r²SCAN", "program": "dft", "energy_above_hull_meV_per_atom": 59}, "notes_on_the_results": {"notes": ["By their coarse meshes of k-points, the list's energies can be several meV off.", "The magnetic order is undecided, since the lowest states are too close to rank with confidence. One of them has opposed spins and no net moment, and the values are for another. DFT often gives a metal weak moments that the real one lacks, so this one's may not be real.", "This is the lowest state found from seven collinear starts. The list's distances and energies, per Zr, are from rougher runs with fewer k-points, on the structure relaxed from parallel spins. With the full k-points, and relaxed only where that promised a gain, the best other state lies 0.2 meV per Zr higher."]}}